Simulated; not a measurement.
{"material": "Ag(001) on SiC(11−20) (4H structure)", "family": "metal films on covalent crystals", "design": {"metal": "Ag(001)", "substrate": "4H-SiC(11-20)"}, "interface": "Ag(001) on SiC(11−20) (4H structure)", "metal_structure": "fcc", "model": "A clean film on a clean face, at 0 K. It is strained to a common cell with at least six of its atoms to a layer, and never to a smaller one or a multiple of that, even where the two lattices match, so it usually meets the face at many different sites. The work of adhesion is the work to part them, or twice the metal's surface energy if that is less. The contact angle follows from it by the Young–Dupré equation.", "method": "r²SCAN+rVV10 with PAW at 450 eV, in the DFT code. The learned potential PET-MAD searched for the face's reconstruction and the film's placing, and DFT relaxed the lowest that it found, with the ceramic's lower half held and the film's outer layers rigid. There is no dipole correction. Each material's crystal and surface energy, and an insulator's band edges, were calculated once beforehand, and aren't among this design's timed runs.", "check_against_measurements": {"summary": "This method failed its check. The work of adhesion was compared with published wetting, mostly read at second hand. Nearly all is of liquid drops, whose works were divided by 0.78, the median ratio of the liquids' measured tensions to the calculated surface energies. On 27 pairs, changes were 0.65 J/m² off, where 0.45 was allowed and predicting none gives 0.61, and the values were 0.7 J/m² too high on average, perhaps because the measured faces were oxidised. Changes of metal on one crystal were 0.44 off, against 0.70, and changes of crystal 0.92, against 0.36. The angle was not scored, and the height and the barrier are unchecked. Only six of the listed crystals were compared, and no film of Sb, Bi or a compound.", "properties": {}}, "work_of_adhesion_J_per_m2": 1.86, "work_to_part_J_per_m2": 1.86, "work_to_part_before_sides_relax_J_per_m2": 2.32, "work_to_part_by_PET_MAD_J_per_m2": 1.45, "given_back_as_sides_relax_J_per_m2": {"film": 0.12, "ceramic": 0.34}, "contact_angle_degrees": 64, "metal_surface_energy_J_per_m2": 1.29, "ceramic_surface_energy_mean_of_both_faces_J_per_m2": 3.26, "first_layer_above_highest_ceramic_atom_angstrom": 2.02, "first_layer_to_nearest_ceramic_atom": {"Ag–Si": {"least_angstrom": 2.43, "mean_angstrom": 2.7, "film_atoms": 13, "film_atoms_near_the_least": 10, "near_means_within_angstrom": 0.35}, "Ag–C": {"least_angstrom": 2.21, "mean_angstrom": 2.52, "film_atoms": 13, "film_atoms_near_the_least": 10, "near_means_within_angstrom": 0.35}}, "in_the_top_angstrom_of_a_cell_of_the_bare_face": "4 C and 4 Si", "area_angstrom2": 107.2, "film_principal_strains": [0.0251, -0.0312], "angle_as_laid_between_film_shortest_in_plane_bond_and_face_shortest_repeat_degrees": 32.2, "k_mesh": [3, 3, 1], "electron_barrier_with_HSE06_edges_eV": 1.66, "ceramic_HSE06_gap_on_its_mesh_eV": 3.14, "barrier_range_over_the_middle_atoms_eV": 0.2, "barrier_definition": "The bulk's HSE06 conduction edge, lined up on the electrostatic potential at the slab's middle atoms, less the slab's r²SCAN+rVV10 Fermi level. The range is the span of those atoms' line-ups. That span is between single sites of a thin, relaxed slab, and isn't the mean's error. In 173 test designs the innermost atoms alone moved the mean by at most about 0.25 eV.", "bulk_HSE06_and_r2SCAN_edges_seconds_on_16_CPUs": 20, "crystals": ["SiC is indexed in P63mc, with a = 3.075 Å, c = 10.067 Å, as DFT relaxed it. It started from the Materials Project's entry mp-11714, which PET-MAD relaxed first."], "structure_relaxed_by_PET_MAD": {"cell_angstrom": [[0.0, 10.067, 0.0], [-10.651, 0.0, 0.0], [0.0, 0.0, 27.033]], "elements": ["Si", "Si", "Si", "Si", "Si", "Si", "Si", "Si", "C", "C", "C", "C", "C", "C", "C", "C", "Si", "Si", "Si", "Si", "Si", "Si", "Si", "Si", "C", "C", "C", "C", "C", "C", "C", "C", "Si", "Si", "Si", "Si", "Si", "Si", "Si", "Si", "C", "C", "C", "C", "C", "C", "C", "C", "Si", "Si", "Si", "Si", "Si", "Si", "C", "C", "C", "C", "C", "C", "Si", "Si", "C", "C", "Si", "Si", "Si", "Si", "Si", "Si", "Si", "Si", "C", "C", "C", "C", "C", "C", "C", "C", "Si", "Si", "Si", "Si", "C", "C", "C", "C", "Si", "Si", "Si", "Si", "C", "C", "C", "C", "Ag", "Ag", "Ag", "Ag", "Ag", "Ag", "Ag", "Ag", "Ag", "Ag", "Ag", "Ag", "Ag", "Ag", "Ag", "Ag", "Ag", "Ag", "Ag", "Ag", "Ag", "Ag", "Ag", "Ag", "Ag", "Ag", "Ag", "Ag", "Ag", "Ag", "Ag", "Ag", "Ag", "Ag", "Ag", "Ag", "Ag", "Ag", "Ag", "Ag", "Ag", "Ag", "Ag", "Ag", "Ag", "Ag", "Ag", "Ag", "Ag", "Ag", "Ag", "Ag"], "positions_angstrom": [[-2.83, 9.962, 5.727], [-8.155, 9.962, 5.727], [-2.493, 4.929, 5.728], [-7.819, 4.929, 5.728], [-1.075, 7.463, 5.771], [-6.4, 7.463, 5.771], [-4.248, 2.43, 5.772], [-9.574, 2.43, 5.772], [-2.655, 8.221, 5.5], [-7.981, 8.221, 5.5], [-2.668, 3.188, 5.5], [-7.993, 3.188, 5.5], [-0.918, 5.729, 5.589], [-6.244, 5.729, 5.589], [-4.405, 0.696, 5.589], [-9.731, 0.696, 5.589], [-5.33, 0.018, 7.027], [-0.004, 0.018, 7.027], [-5.32, 5.052, 7.027], [-10.645, 5.052, 7.027], [-3.543, 7.565, 6.996], [-8.868, 7.565, 6.996], [-1.781, 2.532, 6.996], [-7.107, 2.532, 6.996], [-5.304, 8.208, 7.049], [-10.629, 8.208, 7.049], [-5.346, 3.175, 7.049], [-0.02, 3.175, 7.049], [-3.564, 5.681, 7.034], [-8.89, 5.681, 7.034], [-1.76, 0.648, 7.034], [-7.086, 0.648, 7.034], [-2.663, -0.0, 8.603], [-7.988, -0.0, 8.603], [-2.663, 5.033, 8.603], [-7.988, 5.033, 8.603], [-0.888, 7.549, 8.603], [-6.213, 7.549, 8.603], [-4.438, 2.516, 8.603], [-9.764, 2.516, 8.603], [-2.663, 8.18, 8.603], [-7.988, 8.18, 8.603], [-2.663, 3.146, 8.603], [-7.988, 3.146, 8.603], [-0.888, 5.656, 8.603], [-6.213, 5.656, 8.603], [-4.438, 0.623, 8.603], [-9.764, 0.623, 8.603], [-5.327, 0.007, 10.139], [-0.002, -0.003, 10.132], [-5.321, 5.035, 10.136], [-0.001, 5.034, 10.138], [-3.556, 7.546, 10.13], [-8.877, 7.549, 10.139], [-5.329, 8.186, 10.144], [-0.0, 8.177, 10.141], [-5.318, 3.145, 10.148], [-0.004, 3.144, 10.144], [-3.544, 5.656, 10.135], [-8.88, 5.66, 10.136], [-1.779, 2.514, 10.133], [-7.092, 2.513, 10.128], [-1.778, 0.625, 10.135], [-7.104, 0.621, 10.139], [-2.669, 0.0, 11.693], [-7.994, -0.004, 11.706], [-2.664, 5.037, 11.706], [-7.984, 5.04, 11.685], [-0.894, 7.542, 11.691], [-6.22, 7.547, 11.697], [-4.447, 2.529, 11.732], [-9.745, 2.505, 11.681], [-2.649, 8.194, 11.666], [-7.986, 8.188, 11.702], [-2.674, 3.164, 11.7], [-8.003, 3.165, 11.653], [-0.893, 5.655, 11.708], [-6.235, 5.679, 11.661], [-4.423, 0.637, 11.706], [-9.748, 0.625, 11.68], [-5.413, 9.99, 13.115], [-0.066, 10.0, 13.118], [-5.307, 5.038, 13.156], [-10.534, 4.957, 13.12], [-5.306, 8.171, 13.212], [-10.684, 8.17, 13.208], [-5.372, 3.214, 13.194], [0.053, 3.138, 13.214], [-3.6, 7.512, 13.111], [-8.953, 7.512, 13.169], [-1.637, 2.461, 13.064], [-7.043, 2.501, 13.106], [-3.607, 5.705, 13.132], [-8.869, 5.677, 13.19], [-1.729, 0.673, 13.125], [-7.05, 0.69, 13.124], [-5.946, 16.994, 15.062], [-6.604, 10.823, 15.396], [-8.24, 8.535, 15.378], [-7.486, 14.684, 14.977], [-9.098, 12.371, 14.942], [-10.56, 10.087, 15.567], [-12.23, 7.814, 14.982], [-9.95, 16.22, 15.426], [-11.591, 13.87, 15.357], [-13.125, 11.403, 15.239], [-4.128, 9.186, 15.315], [-13.809, 15.536, 15.294], [-4.728, 13.058, 15.292], [-3.696, 7.306, 17.382], [-4.532, 11.176, 17.39], [-6.158, 8.828, 17.403], [-5.361, 15.111, 17.254], [-6.99, 12.842, 17.294], [-8.57, 10.504, 17.452], [-10.248, 8.077, 17.467], [-7.781, 16.558, 17.345], [-9.431, 14.233, 17.36], [-11.121, 11.991, 17.458], [-12.734, 9.588, 17.397], [-11.919, 15.854, 17.402], [-13.567, 13.512, 17.387], [-5.756, 17.0, 19.495], [-6.576, 10.805, 19.495], [-8.214, 8.482, 19.495], [-7.395, 14.676, 19.495], [-9.034, 12.353, 19.495], [-10.672, 10.03, 19.495], [-12.311, 7.707, 19.495], [-9.853, 16.225, 19.495], [-11.492, 13.902, 19.495], [-13.13, 11.579, 19.495], [-4.118, 9.256, 19.495], [-13.95, 15.451, 19.495], [-4.937, 13.128, 19.495], [-3.708, 7.32, 21.533], [-4.528, 11.192, 21.533], [-6.166, 8.869, 21.533], [-5.347, 15.064, 21.533], [-6.985, 12.74, 21.533], [-8.624, 10.418, 21.533], [-10.263, 8.094, 21.533], [-7.805, 16.612, 21.533], [-9.443, 14.289, 21.533], [-11.082, 11.966, 21.533], [-12.721, 9.643, 21.533], [-11.901, 15.838, 21.533], [-13.54, 13.515, 21.533]]}, "structure_relaxed_by_DFT": {"cell_angstrom": [[0.0, 10.067, 0.0], [-10.651, 0.0, 0.0], [0.0, 0.0, 27.033]], "elements": ["Si", "Si", "Si", "Si", "Si", "Si", "Si", "Si", "C", "C", "C", "C", "C", "C", "C", "C", "Si", "Si", "Si", "Si", "Si", "Si", "Si", "Si", "C", "C", "C", "C", "C", "C", "C", "C", "Si", "Si", "Si", "Si", "Si", "Si", "Si", "Si", "C", "C", "C", "C", "C", "C", "C", "C", "Si", "Si", "Si", "Si", "Si", "Si", "C", "C", "C", "C", "C", "C", "Si", "Si", "C", "C", "Si", "Si", "Si", "Si", "Si", "Si", "Si", "Si", "C", "C", "C", "C", "C", "C", "C", "C", "Si", "Si", "Si", "Si", "C", "C", "C", "C", "Si", "Si", "Si", "Si", "C", "C", "C", "C", "Ag", "Ag", "Ag", "Ag", "Ag", "Ag", "Ag", "Ag", "Ag", "Ag", "Ag", "Ag", "Ag", "Ag", "Ag", "Ag", "Ag", "Ag", "Ag", "Ag", "Ag", "Ag", "Ag", "Ag", "Ag", "Ag", "Ag", "Ag", "Ag", "Ag", "Ag", "Ag", "Ag", "Ag", "Ag", "Ag", "Ag", "Ag", "Ag", "Ag", "Ag", "Ag", "Ag", "Ag", "Ag", "Ag", "Ag", "Ag", "Ag", "Ag", "Ag", "Ag"], "positions_angstrom": [[-2.83, 9.962, 5.727], [-8.155, 9.962, 5.727], [-2.493, 4.929, 5.728], [-7.819, 4.929, 5.728], [-1.075, 7.463, 5.771], [-6.4, 7.463, 5.771], [-4.248, 2.43, 5.772], [-9.574, 2.43, 5.772], [-2.655, 8.221, 5.5], [-7.981, 8.221, 5.5], [-2.668, 3.188, 5.5], [-7.993, 3.188, 5.5], [-0.918, 5.729, 5.589], [-6.244, 5.729, 5.589], [-4.405, 0.696, 5.589], [-9.731, 0.696, 5.589], [-5.33, 0.018, 7.027], [-0.004, 0.018, 7.027], [-5.32, 5.052, 7.027], [-10.645, 5.052, 7.027], [-3.543, 7.565, 6.996], [-8.868, 7.565, 6.996], [-1.781, 2.532, 6.996], [-7.107, 2.532, 6.996], [-5.304, 8.208, 7.049], [-10.629, 8.208, 7.049], [-5.346, 3.175, 7.049], [-0.02, 3.175, 7.049], [-3.564, 5.681, 7.034], [-8.89, 5.681, 7.034], [-1.76, 0.648, 7.034], [-7.086, 0.648, 7.034], [-2.663, -0.0, 8.603], [-7.988, -0.0, 8.603], [-2.663, 5.033, 8.603], [-7.988, 5.033, 8.603], [-0.888, 7.549, 8.603], [-6.213, 7.549, 8.603], [-4.438, 2.516, 8.603], [-9.764, 2.516, 8.603], [-2.663, 8.18, 8.603], [-7.988, 8.18, 8.603], [-2.663, 3.146, 8.603], [-7.988, 3.146, 8.603], [-0.888, 5.656, 8.603], [-6.213, 5.656, 8.603], [-4.438, 0.623, 8.603], [-9.764, 0.623, 8.603], [-5.327, 0.006, 10.142], [-0.001, -0.003, 10.135], [-5.322, 5.035, 10.139], [0.0, 5.032, 10.137], [-3.556, 7.549, 10.128], [-8.876, 7.551, 10.136], [-5.327, 8.188, 10.138], [0.003, 8.178, 10.134], [-5.319, 3.147, 10.139], [-0.004, 3.145, 10.138], [-3.546, 5.659, 10.125], [-8.882, 5.662, 10.127], [-1.777, 2.514, 10.128], [-7.093, 2.516, 10.127], [-1.774, 0.626, 10.124], [-7.101, 0.626, 10.13], [-2.668, -0.0, 11.681], [-7.996, -0.004, 11.692], [-2.658, 5.032, 11.689], [-7.977, 5.037, 11.674], [-0.897, 7.543, 11.684], [-6.221, 7.549, 11.691], [-4.441, 2.53, 11.72], [-9.743, 2.507, 11.68], [-2.648, 8.196, 11.648], [-7.982, 8.193, 11.685], [-2.67, 3.163, 11.678], [-8.004, 3.166, 11.641], [-0.891, 5.658, 11.692], [-6.232, 5.683, 11.652], [-4.421, 0.64, 11.695], [-9.749, 0.628, 11.673], [-5.396, 10.007, 13.132], [-0.057, 10.012, 13.135], [-5.314, 5.052, 13.176], [-10.538, 4.974, 13.12], [-5.296, 8.174, 13.189], [-10.677, 8.175, 13.182], [-5.375, 3.221, 13.158], [0.049, 3.148, 13.201], [-3.582, 7.513, 13.114], [-8.946, 7.518, 13.155], [-1.643, 2.464, 13.054], [-7.054, 2.514, 13.113], [-3.605, 5.705, 13.088], [-8.864, 5.684, 13.154], [-1.725, 0.678, 13.092], [-7.043, 0.695, 13.086], [-5.968, 16.972, 15.019], [-6.602, 10.831, 15.363], [-8.232, 8.556, 15.338], [-7.517, 14.682, 14.975], [-9.072, 12.33, 14.91], [-10.597, 10.09, 15.563], [-12.282, 7.821, 14.938], [-9.98, 16.266, 15.382], [-11.582, 13.879, 15.333], [-13.174, 11.434, 15.196], [-4.135, 9.207, 15.301], [-13.813, 15.51, 15.251], [-4.763, 13.066, 15.269], [-3.697, 7.304, 17.308], [-4.548, 11.173, 17.331], [-6.165, 8.825, 17.339], [-5.374, 15.121, 17.194], [-7.006, 12.855, 17.237], [-8.583, 10.509, 17.378], [-10.252, 8.084, 17.41], [-7.792, 16.574, 17.281], [-9.438, 14.25, 17.286], [-11.13, 12.002, 17.394], [-12.743, 9.589, 17.328], [-11.922, 15.851, 17.334], [-13.574, 13.508, 17.321], [-5.759, 17.003, 19.384], [-6.578, 10.808, 19.384], [-8.217, 8.485, 19.384], [-7.398, 14.68, 19.384], [-9.036, 12.357, 19.384], [-10.675, 10.034, 19.384], [-12.314, 7.711, 19.384], [-9.856, 16.229, 19.384], [-11.494, 13.906, 19.384], [-13.133, 11.583, 19.384], [-4.12, 9.26, 19.384], [-13.952, 15.455, 19.384], [-4.94, 13.132, 19.384], [-3.711, 7.324, 21.421], [-4.53, 11.196, 21.421], [-6.169, 8.873, 21.421], [-5.349, 15.067, 21.421], [-6.988, 12.744, 21.421], [-8.627, 10.421, 21.421], [-10.265, 8.098, 21.421], [-7.807, 16.616, 21.421], [-9.446, 14.293, 21.421], [-11.085, 11.97, 21.421], [-12.723, 9.647, 21.421], [-11.904, 15.842, 21.421], [-13.543, 13.519, 21.421]]}, "run_times": ["search of a film's placings with PET-MAD (148 atoms): 89 s on 16 vCPUs (Intel Xeon).", "r²SCAN+rVV10 relaxation of a slab, 5 runs (52 to 148 atoms): 62 to 443 s each on 16 vCPUs (AMD EPYC, Intel Xeon).", "r²SCAN+rVV10 levels of a slab (148 atoms): 277 s on 16 vCPUs (Intel Xeon)."]}